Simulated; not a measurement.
{"formula": "YAu2Zn3", "space_group": "P6/mmm", "property": "Bader charges", "method": {"name": "r²SCAN, with Bader's analysis of the density", "program": "our DFT code", "known_error": "In our tests on over 100 crystals, our DFT code's and VASP's mean charges of an element differed by 0.01 e in the median, and by about 0.3 e at most, in perchlorates, where our DFT code's match a calculation with all the electrons."}, "notes": ["A Bader charge is not an oxidation state: in a salt it's usually smaller, and in an alloy it also counts how the atoms share the space.", "Our own script averages the atoms' charges, and gives any maximum of the density on a bond between two like atoms of a non-metal or metalloid to those atoms.", "Electrons between the atoms, as in an electride, count as an atom's unless the density has a maximum there.", "The values leave out spin–orbit coupling."], "structure": {"cell": {"a": 5.29, "c": 4.427}, "sites": [["Y", "1a", 0, 0, 0], ["Au", "2c", "1/3", "2/3", 0], ["Zn", "3g", 0.5, 0, 0.5]], "relaxed_in": "r²SCAN", "starting_structure": "a calculated one from the Open Quantum Materials Database"}, "values": {"mean_charges_e": {"Y": 1.77, "Au": -1.02, "Zn": 0.09}, "mean_basin_volumes_Å3": {"Y": 16.3, "Au": 22.2, "Zn": 15.6}}, "ground_state": {"method": "r²SCAN", "program": "our DFT code", "energy_above_hull_meV_per_atom": 0, "magnetic_order": "none"}, "run_times": {"this_property": ["Our DFT code, r²SCAN single point with Bader charges (6 atoms, 1,100 k-points): 13 s on 4 vCPUs (AMD EPYC)."]}}